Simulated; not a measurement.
{"series": "Capture at the (+2/+1) level of v_O in α-Al₂O₃, alone and with a neighbouring defect", "what_changes": "the neighbour", "about": "These values are gathered from the members' own records, and the series may have further members that aren't given here. A pair of members is compared in the methods that have both. The methods disagree on it if two put it in opposite orders, each by more than any stated margin, and it's otherwise too close to tell if one is within that margin. Signs are counted likewise. A percentage is null where the mean size is within the margin. Agreement between methods doesn't show that they're right.", "quantities": [{"quantity": "the level above the valence band, in eV", "methods_and_checks": ["DFT, in supercells of 120 to 224 sites, with the screened hybrid HSE06, r²SCAN with 1/ε∞ of exact exchange (DD-r²SCAN), the middle-range hybrid HISS and plain r²SCAN. Each has its own band edges and its own curves, along the line between the two charges' minima. A small v is a vacancy. HSE06's levels passed their lab check, missing 55 measured ones, mostly in Si, Ge and GaN, by 0.13 eV on average (10% of the gap), while HISS's and r²SCAN's failed it. HSE06's differences within a host missed by 0.14 eV, nearly their own mean size, its only three in oxides were about 0.4 eV too shallow, and no gate oxide or silicon nitride was checked."], "members": [{"member": "v_O", "HSE06": 3.48, "DD-r²SCAN": 4.54, "HISS": 4.19, "r²SCAN": 2.62}, {"member": "v_Al–v_O", "note": "Its own record has further notes. It's outside the gap in r²SCAN.", "HSE06": 0.69, "DD-r²SCAN": 1.78, "HISS": 1.23, "r²SCAN": 0.0}, {"member": "v_O–v_O", "HSE06": 3.77, "DD-r²SCAN": 4.84, "HISS": 4.46, "r²SCAN": 2.9}, {"member": "C_Al–v_O", "note": "+2 is never the stable charge. Its own record has further notes.", "HSE06": 2.72, "DD-r²SCAN": 3.83, "HISS": 3.42, "r²SCAN": 1.79}, {"member": "F_O–v_O", "note": "Its own record has further notes."}, {"member": "Si_Al–v_O", "note": "Its own record has further notes.", "HSE06": 3.4, "DD-r²SCAN": 4.63, "HISS": 4.16, "r²SCAN": 2.63}, {"member": "Ca_Al–v_O", "note": "It's outside the gap in r²SCAN.", "HSE06": 0.41, "DD-r²SCAN": 1.46, "HISS": 0.91, "r²SCAN": -0.19}, {"member": "Zn_Al–v_O", "note": "It's outside the gap in r²SCAN.", "HSE06": 0.25, "DD-r²SCAN": 1.09, "HISS": 0.48, "r²SCAN": -0.03}, {"member": "Ge_Al–v_O", "note": "+2 is never the stable charge.", "HSE06": 2.26, "DD-r²SCAN": 3.44, "HISS": 2.94, "r²SCAN": 1.46}, {"member": "Hf_Al–v_O", "note": "Its own record has further notes.", "HSE06": 3.34, "DD-r²SCAN": 4.51, "HISS": 4.05, "r²SCAN": 2.61}]}, {"quantity": "the mean of the two charges' relaxation energies, in eV", "methods_and_checks": ["DFT, in supercells of 120 to 224 sites, with the screened hybrid HSE06, r²SCAN with 1/ε∞ of exact exchange (DD-r²SCAN), the middle-range hybrid HISS and plain r²SCAN. Each has its own band edges and its own curves, along the line between the two charges' minima. A small v is a vacancy. These missed their lab check: 20 in HSE06, mostly in GaN, were too large by 0.17 eV on average (53% of their mean), as an offset and not a factor, though changes within a host were good to 28%."], "members": [{"member": "v_O", "HSE06": 1.56, "DD-r²SCAN": 1.63, "r²SCAN": 1.53}, {"member": "v_Al–v_O", "note": "Its own record has further notes. HSE06's and r²SCAN's rest on an extended curve. In HSE06, DD-r²SCAN and HISS v_Al–v_O(+1) changes its electronic state on the way to the conduction band, probably as its remaining hole hops to the carrier's atom.", "HSE06": 1.17, "DD-r²SCAN": 1.57, "HISS": 1.57, "r²SCAN": 0.68}, {"member": "v_O–v_O", "HSE06": 1.13, "DD-r²SCAN": 1.18, "HISS": 1.19, "r²SCAN": 1.11}, {"member": "C_Al–v_O", "note": "+2 is never the stable charge. Its own record has further notes.", "HSE06": 2.85, "DD-r²SCAN": 3.09, "HISS": 3.12, "r²SCAN": 2.63}, {"member": "F_O–v_O", "note": "Its own record has further notes."}, {"member": "Si_Al–v_O", "note": "Its own record has further notes.", "DD-r²SCAN": 1.83, "HISS": 1.87, "r²SCAN": 1.72}, {"member": "Ca_Al–v_O", "note": "HSE06's, HISS's and r²SCAN's rest on an extended curve.", "HSE06": 1.38, "DD-r²SCAN": 1.68, "HISS": 1.7}, {"member": "Zn_Al–v_O", "note": "r²SCAN's rests on an extended curve.", "HSE06": 0.83, "DD-r²SCAN": 1.31, "HISS": 0.94, "r²SCAN": 0.72}, {"member": "Ge_Al–v_O", "note": "+2 is never the stable charge.", "HSE06": 1.84, "DD-r²SCAN": 1.98, "HISS": 2.02}, {"member": "Hf_Al–v_O", "note": "Its own record has further notes.", "HSE06": 1.38, "DD-r²SCAN": 1.43, "HISS": 1.46, "r²SCAN": 1.33}]}, {"quantity": "the classical barrier to capturing an electron, in eV, where the level is in the gap and the curves give one under 2.5", "methods_and_checks": ["DFT, in supercells of 120 to 224 sites, with the screened hybrid HSE06, r²SCAN with 1/ε∞ of exact exchange (DD-r²SCAN), the middle-range hybrid HISS and plain r²SCAN. Each has its own band edges and its own curves, along the line between the two charges' minima. A small v is a vacancy. These missed their lab check: half of 16 in HSE06 were 0.12 to 2.3 eV where the measured activation energy is under 0.09, so a high one doesn't show that the real capture is slow."], "members": [{"member": "v_O", "note": "HISS's rests on an extended curve."}, {"member": "v_Al–v_O", "note": "Its own record has further notes. HSE06's is over 2.5. In HSE06 v_Al–v_O(+1) changes its electronic state on the way to the conduction band, probably as its remaining hole hops to the carrier's atom."}, {"member": "v_O–v_O"}, {"member": "C_Al–v_O", "note": "+2 is never the stable charge. Its own record has further notes."}, {"member": "F_O–v_O", "note": "Its own record has further notes."}, {"member": "Si_Al–v_O", "note": "Its own record has further notes."}, {"member": "Ca_Al–v_O", "note": "HSE06's is over 2.5."}, {"member": "Zn_Al–v_O", "note": "HSE06's is over 2.5."}, {"member": "Ge_Al–v_O", "note": "+2 is never the stable charge. HSE06's is over 2.5."}, {"member": "Hf_Al–v_O", "note": "Its own record has further notes."}]}, {"quantity": "the classical barrier to capturing a hole, in eV, where the level is in the gap and the curves give one under 2.5", "methods_and_checks": ["DFT, in supercells of 120 to 224 sites, with the screened hybrid HSE06, r²SCAN with 1/ε∞ of exact exchange (DD-r²SCAN), the middle-range hybrid HISS and plain r²SCAN. Each has its own band edges and its own curves, along the line between the two charges' minima. A small v is a vacancy. These missed their lab check: half of 16 in HSE06 were 0.12 to 2.3 eV where the measured activation energy is under 0.09, so a high one doesn't show that the real capture is slow."], "members": [{"member": "v_O"}, {"member": "v_Al–v_O", "note": "Its own record has further notes. HSE06's and DD-r²SCAN's rest on an extended curve.", "HSE06": 0.07, "DD-r²SCAN": 0.01, "HISS": 0.02}, {"member": "v_O–v_O"}, {"member": "C_Al–v_O", "note": "+2 is never the stable charge. Its own record has further notes.", "HSE06": 0.02, "r²SCAN": 0.02}, {"member": "F_O–v_O", "note": "Its own record has further notes."}, {"member": "Si_Al–v_O", "note": "Its own record has further notes."}, {"member": "Ca_Al–v_O", "note": "HISS's rests on an extended curve.", "DD-r²SCAN": 0.0, "HISS": 0.09}, {"member": "Zn_Al–v_O", "note": "In DD-r²SCAN the carrier moves to other atoms on the way to the valence band, and the curves follow it.", "DD-r²SCAN": 0.0, "HISS": 0.05}, {"member": "Ge_Al–v_O", "note": "+2 is never the stable charge.", "HSE06": 0.03, "r²SCAN": 0.01}, {"member": "Hf_Al–v_O", "note": "Its own record has further notes."}]}]}